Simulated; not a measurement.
{"formula": "CuInHfSeS2", "space_group": "Cmcm", "property": "effective masses", "method": {"name": "r²SCAN without spin–orbit coupling or phonons, as the bare bands' conductivity masses, averaged over each edge's carriers at 300 K", "program": "The DFT code and BoltzTraP2 26.3.1", "known_error": "In our tests against HSE06 with spin–orbit coupling, r²SCAN's mean masses were 8% off for the electrons of 12 semiconductors and 13% off for the holes of nine, which were mostly too light."}, "notes": ["A carrier's mass is the harmonic mean over directions.", "The distance to the next band is the least at one k-point, among the states within 0.1 eV of the edge.", "Spin–orbit coupling on its heavy atoms can change the masses markedly.", "Coordinates of k are in the reciprocal axes of the conventional cell.", "The remaining notes are on the crystal's structure and ground state.", "r²SCAN puts Cu's and Ag's filled d levels too high, so such a compound's gap is typically 0.6 to 1.1 eV too narrow, and can close."], "values": {"electron_mass_mₑ": 0.56, "electron_masses_by_direction_mₑ": {"along a": 0.34, "along c": 0.58, "along b": 1.5}, "electron_density_of_states_mass_mₑ": 1.3, "effective_density_of_conduction_states_at_300_K_per_cm3": 3.5e+19, "conduction_bottom_at": "near k = (0.44, 1, 0)", "distance_to_the_next_conduction_band_eV": 0.05, "hole_mass_mₑ": 0.71, "hole_masses_by_direction_mₑ": {"along a": 0.35, "along c": 0.75, "along b": 29}, "hole_density_of_states_mass_mₑ": 1.4, "effective_density_of_valence_states_at_300_K_per_cm3": 4.3e+19, "valence_top_at": "zone-boundary point k = (0, 1, 0)", "distance_to_the_next_valence_band_eV": 0.07}, "structure": {"cell": {"a": 3.715, "b": 14.321, "c": 9.993}, "sites": [["Cu", "4c", 0, 0.4604, 0.25], ["In", "4c", 0, 0.7548, 0.25], ["Hf", "4a", 0, 0, 0], ["Se", "4c", 0, 0.072, 0.25], ["S", "8f", 0, 0.3815, 0.0532]], "relaxed_in": "r²SCAN", "starting_structure": "a calculated one from the Open Quantum Materials Database"}, "ground_state": {"method": "r²SCAN", "program": "dft", "energy_above_hull_meV_per_atom": 105, "magnetic_order": "none"}, "run_times": {"this_property": ["r²SCAN single point with band energies, 6 runs (12 atoms, 120 k-points): from 9 s (bands at 54 k-points) to 27 s (bands at 242 k-points) on 16 vCPUs (AMD EPYC), summing to 2.0 min.", "r²SCAN single point with band energies (12 atoms, 120 k-points, bands at 1 k-point): 20 s on 4 vCPUs (AMD EPYC).", "BoltzTraP2, band interpolation and Boltzmann transport (12 atoms, 6 bands, 735 irreducible k-points): 22 s on 4 vCPUs (Intel Xeon).", "Together these used 35 vCPU-minutes."]}}